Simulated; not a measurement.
{"formula": "Lu2O2S", "space_group": "P-3m1", "property": "Raman spectrum", "method": {"name": "harmonic modes at Γ, from force constants, Born charges and Raman tensors by perturbation theory in r²SCAN, with Placzek's formula for a powder's areas at 532 nm and 300 K, off resonance", "program": "The DFT code, with our own scripts for the modes, their symmetries and their areas", "known_error": "In our tests on 40 insulators, half of 110 measured Raman lines were met within 1.4%, and nine in ten within 7%; the line of largest area was the one that is measured strongest in 8 of 10 crystals (whose spectra we took from memory), and no efficiency was set against a measured one."}, "notes": ["Strongest means of largest area. Widths aren't calculated, and a narrow line may stand taller.", "Only a few kinds of bond are examined in naming a mode's motion, so it may also stretch others.", "The remaining notes are on the crystal's structure and ground state.", "The gap in r²SCAN is typically 20 to 30% too narrow, by our tests."], "caution": "Some of these results are doubtful; see the notes after them.", "values": {"lines_allowed_by_symmetry": 4, "strongest_line_cm-1": 104, "strongest_line_percent_of_area": 36, "strongest_line_efficiency_1e-9_per_cm_per_sr": 100, "total_efficiency_1e-9_per_cm_per_sr": 290, "lines": [{"frequency_cm-1": 104, "symmetry": "Eg", "area_percent_of_strongest": 100, "kinetic_energy_and_motion": "Lu 98%"}, {"frequency_cm-1": 185, "symmetry": "A1g", "area_percent_of_strongest": 42, "kinetic_energy_and_motion": "Lu 99%"}, {"frequency_cm-1": 468, "symmetry": "Eg", "area_percent_of_strongest": 84, "kinetic_energy_and_motion": "O 98%; stretches Lu–O"}, {"frequency_cm-1": 491, "symmetry": "A1g", "area_percent_of_strongest": 52, "kinetic_energy_and_motion": "O 99%; stretches Lu–O"}], "optical_modes_by_where_symmetry_allows_them": {"Raman": "2A1g + 2Eg", "infrared": "2A2u + 2Eu"}, "mean_electronic_permittivity": 4.9}, "structure": {"cell": {"a": 3.699, "c": 6.479}, "sites": [["Lu", "2d", "1/3", "2/3", 0.283], ["O", "2d", "1/3", "2/3", 0.6294], ["S", "1a", 0, 0, 0]], "relaxed_in": "r²SCAN", "starting_structure": "a calculated one from the Materials Project"}, "ground_state": {"method": "r²SCAN", "program": "dft", "energy_above_hull_meV_per_atom": 0, "magnetic_order": "none"}, "notes_on_the_results": {"notes": ["The line at 468 cm⁻¹ is 84% as strong as the strongest, so a small error could make them change places.", "A separate calculation of its harmonic spectrum, by frozen waves, found no imaginary mode at its own wavevectors."]}, "run_times": {"this_property": ["r²SCAN DFPT Γ-point phonons, permittivity and Born charges with their ground state (5 atoms, 144 k-points, further k-points of its own for the field's response): 51 s on 4 vCPUs (Intel Xeon).", "r²SCAN DFPT Raman tensors and χ⁽²⁾ with their ground state (5 atoms, 75 k-points, 405-point k-mesh for the density and further k-points of its own for the field's response): 30 s on 16 vCPUs (Intel Xeon).", "Together these used 11 vCPU-minutes."]}}